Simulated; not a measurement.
{"formula": "Si", "space_group": "I-43m", "property": "piezoelectric response", "method": {"name": "r²SCAN, from the Berry phases and stresses of strained cells, the Born charges and the vibrations at Γ, at 0 K", "program": "dft", "known_error": "In our tests of r²SCAN on three crystals like wurtzite, d₃₃ was 2 to 20% from the measured one, and a soft crystal's coefficients, or those whose electrons' and atoms' parts largely cancel, can be much further off."}, "notes": ["The coefficients are the independent ones of one domain, in Voigt's notation, with x along a and y in the plane of a and b. e is for a held strain, and d for a free crystal. Both change sign in the inverted crystal.", "The remaining notes are on the crystal's structure and ground state.", "The gap in r²SCAN is typically 20 to 30% too narrow, by our tests."], "caution": "Some of these results are doubtful; see the notes after them.", "values": {"largest_longitudinal_e_C_per_m2": 0.0, "largest_longitudinal_d_pC_per_N": 0.0, "largest_shear_d_pC_per_N": 0.0, "size_of_hydrostatic_d_pC_per_N": 0.0, "largest_longitudinal_g_mV_m_per_N": 0.2, "largest_thickness_coupling_k2_percent": 0.0, "largest_shear_thickness_coupling_k2_percent": 0.0, "largest_clamped_film_e31f_C_per_m2": 0.0, "largest_harvesting_figure_GPa": 0.0, "e_C_per_m2": {"e14": 0.0}, "d_pC_per_N": {"d14": 0.0}, "elastic_constants_GPa": {"C11": 159, "C12": 50.4, "C44": 49.5}}, "structure": {"cell": {"a": 10.061}, "sites": [["Si", "2a", 0, 0, 0], ["Si", "8c", 0.1357, 0.1357, 0.1357], ["Si", "12d", 0.25, 0.5, 0], ["Si", "24g", 0.0847, 0.0847, 0.3567]], "relaxed_in": "r²SCAN", "starting_structure": "a calculated one from the Alexandria database"}, "ground_state": {"method": "r²SCAN", "program": "dft", "energy_above_hull_meV_per_atom": 108, "magnetic_order": "none"}, "notes_on_the_results": {"notes": ["The longitudinal e is largest in size along [111], at 0.00 C/m². Of that, −0.01 comes from the electrons with the atoms held, and +0.01 from the atoms' shifts.", "A plate's most nearly longitudinal thickness vibration has a coupling k² of under 0.1%, however the plate is cut. A shear thickness vibration's k² is under 0.1% in any cut.", "In a film that its substrate holds in the plane, the transverse coefficient e₃₁,f, which is the charge on its faces for a stretch in the plane, is up to 0.00 C/m² in size, with the film's normal along (x, y, z) = (0.41, 0.41, 0.82). The harvesting figure e₃₁,f²/ε is under 0.1 GPa.", "In size, the largest longitudinal d is 0.0 pC/N, along [111]. The largest voltage coefficient g of a plate with electrodes on its faces, which is d over the free crystal's permittivity, both along its normal, is 0.2 mV m/N, along [111]. The largest shear coefficient of any cut is 0.0 pC/N in size, with the field along [001], and the shear in the plane normal to the field. The crystal isn't polar, so an equal pressure on all sides gives no polarisation.", "No total e here reaches 0.1 C/m², and two programs' values can differ by 0.02 C/m², so e and the figures that follow from it are rough.", "The remaining notes are on the crystal's structure and ground state.", "Another structure of this formula, a measured one (COD 4104917) in space group Fd-3m, lies 108 meV per atom below the crystal."]}, "run_times": {"this_property": ["r²SCAN DFPT Γ-point phonons, permittivity and Born charges with their ground state (23 atoms, 3×3×3 k-mesh, 4×4×4 k-mesh for the density and further k-points of its own for the field's response): 90 s on 16 vCPUs (Intel Xeon).", "r²SCAN single point with Berry-phase polarisation, 3 runs (23 atoms, 4×4×4 k-mesh): 14 to 48 s each on 4 vCPUs (Intel Xeon), summing to 1.8 min.", "Together these used 31 vCPU-minutes."]}}